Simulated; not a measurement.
{"formula": "Fe15Ir", "space_group": "Pm-3m", "property": "magnetocrystalline anisotropy and orbital moments", "method": {"name": "r²SCAN with spin–orbit coupling, by second variation with a local stand-in for r²SCAN's exchange–correlation kernel in the spins' response", "program": "dft", "known_error": "We haven't tested its orbital moments against measurements."}, "notes": ["Orbital moments are means over a site's atoms, within atomic spheres, in second variation, and positive where parallel to the atom's spin.", "The finest k-mesh has 256 points, with 112 empty bands and a smearing of 0.1 eV.", "An element's sites are numbered as they come in the structure.", "The remaining notes are on the crystal's structure and ground state.", "r²SCAN can give a metal moments that are too large, or that the real one lacks, and can choose the wrong order."], "structure": {"cell": {"a": 5.762}, "sites": [["Fe", "1a", 0, 0, 0], ["Fe", "3c", 0, 0.5, 0.5], ["Fe", "3d", 0.5, 0, 0], ["Fe", "8g", 0.2468, 0.2468, 0.2468], ["Ir", "1b", 0.5, 0.5, 0.5]], "relaxed_in": "r²SCAN", "starting_structure": "a calculated one, made by putting other elements into a structure from the Materials Project or the Crystallography Open Database and relaxing it with the learned potential PET-OMat"}, "values": {"anisotropy_constant_MJ_per_m3": null, "spin_magnetisation_T": 2.48, "orbital_moments_μB": {"spins along a": {"Fe1": 0.041, "Fe2": 0.048, "Fe3": 0.036, "Fe4": 0.051, "Ir": 0.022}}}, "ground_state": {"method": "r²SCAN", "program": "dft", "energy_above_hull_meV_per_atom": 0, "magnetic_order": "ferromagnetic"}, "notes_on_the_results": {"notes": ["Spin–orbit coupling is added to the collinear state by second variation. In r²SCAN the spin moments within atomic spheres are Fe1 2.68, Fe2 2.81, Fe3 2.80, Fe4 2.85, Ir 0.66 μB.", "The crystal and its order are cubic, so to second order in the coupling no direction is favoured. The fourth-order constant that is left isn't calculated. In a metal it is usually some hundredths of a MJ/m³, but can be much more where an atom has a large orbital moment."]}, "run_times": {"this_property": ["r²SCAN single point with force-theorem magnetic anisotropy (16 atoms, 256 k-points, spin-polarised): 40 s on 16 vCPUs (AMD EPYC)."]}}